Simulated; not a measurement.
{"formula": "Tl2Te3", "space_group": "C2/c", "property": "electric field gradients and quadrupole couplings", "method": {"name": "r²SCAN+rVV10", "program": "dft", "known_error": "In our tests on 74 crystals, 83 quadrupole couplings of various elements lay typically 10% from the measured ones, and within 25% four times in five, though small ones can be far off."}, "notes": ["The gradients are for atoms at rest. Vzz is the tensor's principal value of largest size. A site's number counts its element's sites in the structure's order.", "Spin–orbit coupling is left out, which can move the gradients at and beside Tl and Te. In our tests it moved some heavy elements' by next to nothing, and Bi's in Bi₂Se₃ by over half.", "We haven't compared a gradient at Tl with measurement, so the known error doesn't cover it.", "The remaining notes are on the crystal's structure and ground state.", "Without spin–orbit coupling, a narrow gap in r²SCAN+rVV10 of a compound of Sb, Te, Hg or Tl can be too wide as well as too narrow.", "With spin–orbit coupling a gap in r²SCAN+rVV10 is usually too narrow, so it needn't be nearer the real one than the gap without."], "caution": "The crystal's structure or ground state is in some doubt; see the notes after the results.", "values": {"sites": {"Tl": {"Vzz_1e21_V_per_m2": -7.87, "asymmetry": 0.78}, "Te1": {"Vzz_1e21_V_per_m2": 78.5, "asymmetry": 0.04, "Vzz_axis": "towards a neighbouring Te"}, "Te2": {"Vzz_1e21_V_per_m2": 52.0, "asymmetry": 0.71, "Vzz_axis": "towards a neighbouring Te"}}}, "structure": {"cell": {"a": 13.274, "b": 6.563, "c": 7.997, "beta": 106.7}, "sites": [["Tl", "8f", 0.107, 0.1559, 0.4493], ["Te", "4e", 0, 0.6389, 0.25], ["Te", "8f", 0.1822, 0.3557, 0.0786]], "relaxed_in": "r²SCAN+rVV10", "starting_structure": "a calculated one from the Materials Project"}, "ground_state": {"method": "r²SCAN+rVV10", "program": "dft", "energy_above_hull_meV_per_atom": 0, "magnetic_order": "none"}, "notes_on_the_results": {"notes": ["By Löwdin's projections, Te1's p orbital along the axis of Vzz holds 0.98 electrons, and the two across it 1.57 each on average; Te2's p orbital along the axis of Vzz holds 1.09 electrons, and the two across it 1.50 each on average. These counts move charge from anions to cations, so they compare only between sites with like neighbours, and to about 0.03 electron. In our tests such counts followed large changes of a gradient, but not always those of about 10%.", "The remaining notes are on the crystal's structure and ground state.", "Only estimates put some other structures of this formula higher, so one may still be lower. They rest partly on a stored DFT result in the DFT code's r²SCAN, shifted by a fit to the scale of the DFT code's r²SCAN+rVV10, and partly on a structure that a learned potential relaxed, and DFT didn't."]}, "run_times": {"this_property": ["r²SCAN+rVV10 single point with electric field gradients (10 atoms, 120 k-points): 12 s on 16 vCPUs (AMD EPYC).", "r²SCAN+rVV10 single point (10 atoms, 120 k-points): 16 s on 16 vCPUs (AMD EPYC).", "Together these used 7.5 vCPU-minutes."]}}